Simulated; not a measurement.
{"material": "amorphous SiO₂/largely crystalline HfO₂ with an oxide layer of 50% Ga and 50% Sc", "family": "dipole layers between amorphous silica and largely crystalline hafnia", "design": {"dopant": "Ga", "codopant": "Sc", "share": 50}, "added_cations_1e14_per_cm2": {"Ga": 3.63, "Sc": 3.63}, "method": "Learned potentials made this structure. NEP89 quenched the two films, and PET-MAD relaxed them, and then, with every mass set to 25 u, melted the middle of the stack at 5000 K, held it at 3200 K for 4.5 ps, cooled it to 1400 K in 9 ps and then to 100 K, and relaxed it. r²SCAN at 500 eV (PAW, Γ point, dipole correction) then relaxed it for up to 12 steps, towards 0.12 eV/Å. Atoms tagged 0 stayed where the potentials put them, and those tagged 2 moved as one body. The undoped stacks' and crystalline oxides' values were calculated beforehand in the DFT code, with the same PAW files. A threshold shift is the vacuum step of a blank, which is the same stack with a layer of HfO₂, less this stack's.", "check_against_measurements": "This method missed its check: for six elements, differences between mean shifts were 0.32 V off, where 0.25 was allowed and predicting no change gives 0.44. That supports a large change's direction, and not its size. The other quantities are unchecked. No measured shift was compared for Ga. Measured with Sc alone, in other stacks: −0.05 V for a whole film of its oxide, with fixed charge taken out (Adachi et al., ECS Transactions 11(4), 157, 2007).", "limits": "There is no silicon channel, gate metal or fixed charge, and the layer was put at the interface by hand. The potentials have no explicit long-range electrostatics. PET-MAD's energies favour large dipoles more than r²SCAN's do, so it probably exaggerates differences between layers. The slab's free faces can set its gap. The melt's height is fixed by an assumed volume for each oxide, which the added thickness mostly repeats.", "note": "This is one small glass. Its step scatters from glass to glass by 0.6 to 1.2 V, depending on the layer, so only the mean of many is a prediction. A state's shares are as the DFT code divides it among the atoms, and another division would give other shares.", "zero_of_the_shifts": "The blank only adds HfO₂ to HfO₂, which should shift nothing, yet its vacuum step lies 0.26 ± 0.05 V from that of the stack with no layer, for an unknown cause. So the zero of these shifts is unsure by about that much, and those from the blank were mostly more negative than the measured ones. This layer's mean shift is negative from the blank and positive from the stack with no layer, so the calculation doesn't show which way it moves a threshold.", "threshold_shift_of_all_cells_V": {"mean": -0.052, "standard_error": 0.061, "cells": 126, "mean_from_the_stack_with_no_layer": 0.207}, "r2SCAN": {"vacuum_step_hafnia_less_silica_eV": -1.257, "slab_gap_eV": 3.966, "highest_filled_state_shares": {"Si": 0.01, "O": 0.95, "Hf": 0.02, "Ga": 0.01, "Sc": 0.0}, "lowest_empty_state_shares": {"Si": 0.0, "O": 0.43, "Hf": 0.34, "Ga": 0.2, "Sc": 0.02}, "threshold_shift_V": -0.527, "largest_force_left_eV_per_angstrom": 0.076, "dopants": {"Ga": {"effective_coordination_number": 4.14, "oxygen_bond_angstrom": 1.88, "share_of_its_oxygens_on_Si": 0.18, "share_of_its_oxygens_on_Hf": 0.76}, "Sc": {"effective_coordination_number": 4.27, "oxygen_bond_angstrom": 2.032, "share_of_its_oxygens_on_Si": 0.5, "share_of_its_oxygens_on_Hf": 0.5}}, "Si_O_Si_bridges": 42, "oxygens_on_one_Si": 12, "O_O_bonds": 0}, "structure_from_the_learned_potentials": {"cell_angstrom": [10.5, 10.5, 29.0], "elements": "Si Si Si O O Si O Si O O O O O Si O Si O Si O O O Si O O Si O O O O O Si Si Si O Si Si O Si O O O O Si O Si O O O O O Si Si O O O Si Si O O O Si O O Si O O O O O O O O O O Hf O Hf Hf Hf O O Hf O O O O O O Hf Hf O Hf Hf O O Hf Hf O O Hf Hf Hf O O O Hf O Hf O Hf Hf O O O O O Hf O O Hf O O O O O O O O O O Hf O O O O O Hf O O Hf O O O Hf O Ga O Ga Ga Sc O Ga O O Sc O Sc O Sc O O O O O", "tags": "01111111100001010101110111110010001100111110011111000000000100001001011121112222112112211221212212122121211122121112112211112121121122212122222111111111111111111111", "positions_angstrom": [[6.223, 4.49, 6.713], [6.057, 4.231, 9.8], [8.205, 2.691, 11.049], [2.617, 5.512, 11.498], [6.873, 7.399, 17.724], [3.813, 6.11, 10.468], [0.886, 4.813, 9.781], [0.991, 5.702, 11.138], [0.594, 7.213, 10.749], [4.187, 0.811, 6.063], [7.568, 8.087, 6.165], [6.368, 3.982, 8.241], [7.666, 4.291, 5.966], [2.898, 8.992, 12.886], [9.73, 7.758, 7.646], [4.291, 1.133, 12.17], [4.166, 2.169, 8.257], [7.086, 0.147, 12.082], [9.373, 4.705, 7.9], [6.664, 9.628, 10.835], [3.366, 2.388, 12.587], [1.424, 10.258, 15.138], [4.89, 8.663, 6.518], [7.934, 7.572, 14.977], [7.109, 8.985, 14.799], [6.79, 5.322, 10.744], [7.668, 7.013, 12.404], [3.89, 10.246, 12.934], [3.679, 10.112, 8.356], [10.27, 10.38, 7.373], [6.929, 9.466, 9.225], [9.988, 9.17, 8.387], [6.169, 7.696, 6.974], [6.127, 0.39, 8.538], [6.305, 6.337, 11.941], [4.196, 6.315, 14.186], [9.416, 6.224, 5.616], [9.2, 7.764, 6.111], [9.392, 3.131, 9.996], [4.481, 4.756, 9.853], [10.442, 0.262, 15.39], [8.617, 5.062, 14.9], [1.766, 8.152, 10.088], [8.571, 9.499, 9.064], [10.389, 3.931, 8.912], [4.968, 7.006, 11.175], [8.289, 1.101, 11.502], [6.686, 2.855, 10.413], [2.921, 7.117, 9.512], [7.477, 9.787, 13.423], [9.216, 4.729, 6.27], [3.746, 9.859, 6.736], [6.428, 7.874, 8.597], [5.076, 3.48, 6.108], [2.205, 9.547, 6.196], [0.645, 10.102, 6.04], [0.906, 2.618, 6.371], [0.977, 9.071, 9.007], [0.717, 1.18, 5.568], [5.48, 5.818, 13.306], [3.995, 2.358, 6.637], [5.842, 6.102, 6.675], [2.51, 2.918, 6.245], [4.596, 0.791, 9.019], [4.214, 0.91, 10.557], [0.59, 2.769, 7.991], [10.373, 3.712, 5.694], [2.424, 8.92, 11.334], [10.183, 8.895, 5.345], [3.452, 7.593, 13.494], [5.888, 1.169, 12.504], [1.613, 9.397, 13.794], [9.778, 4.682, 21.833], [5.012, 3.12, 19.294], [6.384, 4.678, 19.314], [1.37, 8.407, 19.471], [1.029, 0.547, 22.126], [6.278, 8.456, 23.223], [2.774, 3.209, 23.225], [6.278, 9.93, 21.834], [10.484, 7.06, 15.059], [9.716, 2.074, 19.544], [6.278, 1.957, 21.64], [0.936, 5.903, 19.958], [7.688, 3.159, 19.507], [4.526, 1.912, 23.598], [1.028, 1.918, 23.598], [4.255, 3.128, 16.383], [6.214, 1.385, 19.512], [9.778, 3.211, 23.225], [2.779, 9.932, 21.839], [10.049, 7.413, 19.454], [6.275, 3.208, 23.225], [9.639, 6.061, 17.892], [1.028, 7.166, 23.599], [9.781, 8.46, 23.227], [5.277, 8.801, 17.073], [2.778, 1.96, 21.64], [7.151, 1.264, 17.73], [4.528, 0.546, 22.125], [4.526, 5.794, 22.118], [8.231, 9.933, 18.05], [6.281, 7.206, 21.636], [7.765, 6.04, 20.001], [8.024, 1.913, 23.596], [1.163, 10.117, 18.394], [6.933, 4.742, 17.342], [3.004, 2.473, 19.578], [8.029, 7.163, 23.592], [1.027, 5.799, 22.122], [8.107, 6.25, 16.535], [1.024, 4.36, 23.652], [0.969, 3.2, 19.634], [0.917, 0.689, 20.064], [9.711, 3.226, 17.744], [4.526, 4.354, 23.646], [0.714, 4.627, 18.186], [5.557, 8.647, 15.043], [9.784, 1.962, 21.642], [2.779, 8.458, 23.225], [2.424, 1.318, 18.02], [4.732, 5.927, 19.975], [10.082, 8.662, 17.706], [8.476, 8.603, 19.692], [8.026, 4.355, 23.648], [8.135, 0.679, 20.031], [9.78, 9.932, 21.838], [6.268, 9.544, 18.905], [3.067, 5.054, 14.301], [6.277, 4.679, 21.833], [2.892, 6.746, 19.323], [1.423, 3.878, 16.44], [4.529, 7.161, 23.592], [2.777, 7.209, 21.638], [9.789, 7.212, 21.639], [4.34, 0.839, 20.048], [8.027, 5.794, 22.121], [2.889, 4.57, 18.573], [2.775, 4.682, 21.836], [8.028, 0.544, 22.125], [4.53, 9.602, 23.65], [8.026, 9.604, 23.651], [1.03, 9.608, 23.655], [3.25, 4.772, 16.448], [4.68, 0.114, 16.913], [3.609, 1.444, 16.492], [0.429, 3.032, 13.985], [0.797, 7.69, 16.472], [9.111, 3.495, 13.941], [9.235, 6.546, 13.612], [4.439, 6.359, 15.809], [6.795, 7.8, 19.72], [8.299, 3.59, 12.379], [3.9, 8.002, 18.272], [2.06, 3.792, 13.117], [1.804, 6.426, 17.419], [7.835, 2.925, 16.985], [0.267, 5.246, 12.478], [0.215, 2.189, 15.825], [2.281, 1.151, 15.257], [7.498, 9.699, 16.226], [9.922, 0.67, 18.057], [1.843, 9.291, 16.446], [8.703, 2.386, 15.346]]}, "structure_after_r2SCAN": {"cell_angstrom": [10.5, 10.5, 29.0], "elements": "Si Si Si O O Si O Si O O O O O Si O Si O Si O O O Si O O Si O O O O O Si Si Si O Si Si O Si O O O O Si O Si O O O O O Si Si O O O Si Si O O O Si O O Si O O O O O O O O O O Hf O Hf Hf Hf O O Hf O O O O O O Hf Hf O Hf Hf O O Hf Hf O O Hf Hf Hf O O O Hf O Hf O Hf Hf O O O O O Hf O O Hf O O O O O O O O O O Hf O O O O O Hf O O Hf O O O Hf O Ga O Ga Ga Sc O Ga O O Sc O Sc O Sc O O O O O", "tags": "01111111100001010101110111110010001100111110011111000000000100001001011121112222112112211221212212122121211122121112112211112121121122212122222111111111111111111111", "positions_angstrom": [[6.223, 4.49, 6.713], [6.072, 4.207, 9.792], [8.246, 2.674, 10.991], [2.606, 5.509, 11.484], [7.187, 7.581, 17.558], [3.82, 6.086, 10.42], [0.838, 4.861, 9.796], [0.962, 5.745, 11.146], [0.682, 7.295, 10.822], [4.187, 0.811, 6.063], [7.568, 8.087, 6.165], [6.368, 3.982, 8.241], [7.666, 4.291, 5.966], [3.079, 9.064, 12.749], [9.73, 7.758, 7.646], [4.543, 1.173, 12.144], [4.166, 2.169, 8.257], [7.271, 0.129, 11.967], [9.373, 4.705, 7.9], [6.686, 9.605, 10.808], [3.788, 2.515, 12.572], [1.737, 10.369, 14.954], [4.89, 8.663, 6.518], [7.85, 7.59, 14.716], [7.313, 9.132, 14.662], [6.866, 5.343, 10.611], [7.794, 7.155, 12.082], [4.045, 10.321, 12.877], [3.679, 10.112, 8.356], [10.27, 10.38, 7.373], [6.93, 9.466, 9.198], [9.988, 9.17, 8.387], [6.169, 7.696, 6.974], [6.127, 0.39, 8.538], [6.419, 6.425, 11.741], [4.478, 6.465, 14.07], [9.416, 6.224, 5.616], [9.2, 7.764, 6.111], [9.404, 3.121, 9.936], [4.484, 4.698, 9.89], [10.786, 0.412, 15.265], [8.843, 5.209, 14.679], [1.832, 8.171, 10.047], [8.571, 9.499, 9.064], [10.389, 3.931, 8.912], [5.005, 7.005, 11.033], [8.414, 1.067, 11.298], [6.699, 2.847, 10.42], [2.905, 7.056, 9.452], [7.799, 9.811, 13.268], [9.216, 4.729, 6.27], [3.746, 9.859, 6.736], [6.428, 7.874, 8.597], [5.076, 3.48, 6.108], [2.205, 9.547, 6.196], [0.645, 10.102, 6.04], [0.906, 2.618, 6.371], [0.977, 9.071, 9.007], [0.717, 1.18, 5.568], [5.723, 5.947, 13.163], [3.995, 2.358, 6.637], [5.842, 6.102, 6.675], [2.51, 2.918, 6.245], [4.596, 0.791, 9.019], [4.305, 0.941, 10.559], [0.59, 2.769, 7.991], [10.373, 3.712, 5.694], [2.623, 8.963, 11.197], [10.183, 8.895, 5.345], [3.697, 7.711, 13.378], [6.121, 1.145, 12.487], [1.767, 9.436, 13.629], [10.182, 4.879, 21.578], [5.403, 3.3, 18.994], [6.781, 4.858, 19.083], [1.748, 8.576, 19.273], [1.433, 0.744, 21.871], [6.682, 8.652, 22.968], [3.178, 3.406, 22.97], [6.682, 10.126, 21.579], [10.318, 7.298, 15.165], [10.003, 2.335, 19.277], [6.681, 2.154, 21.386], [1.339, 6.08, 19.718], [8.09, 3.366, 19.336], [4.93, 2.109, 23.343], [1.432, 2.114, 23.344], [4.64, 3.266, 16.046], [6.581, 1.563, 19.202], [10.182, 3.408, 22.971], [3.183, 10.129, 21.585], [10.422, 7.591, 19.255], [6.679, 3.404, 22.97], [10.012, 6.255, 17.722], [1.432, 7.362, 23.344], [10.185, 8.656, 22.972], [5.625, 9.077, 16.993], [3.182, 2.156, 21.385], [7.666, 1.499, 17.469], [4.931, 0.742, 21.87], [4.929, 5.99, 21.864], [8.678, 10.146, 17.842], [6.685, 7.402, 21.381], [8.181, 6.226, 19.77], [8.428, 2.109, 23.342], [1.578, 10.303, 18.2], [7.341, 4.948, 17.139], [3.352, 2.625, 19.323], [8.433, 7.359, 23.337], [1.431, 5.995, 21.868], [8.496, 6.488, 16.307], [1.428, 4.556, 23.397], [1.305, 3.38, 19.356], [1.441, 0.892, 19.83], [10.028, 3.448, 17.446], [4.93, 4.55, 23.392], [1.061, 4.812, 17.928], [5.739, 9.044, 14.953], [10.188, 2.158, 21.387], [3.182, 8.654, 22.97], [2.785, 1.516, 17.726], [5.116, 6.134, 19.718], [10.471, 8.885, 17.55], [8.862, 8.807, 19.484], [8.43, 4.552, 23.393], [8.521, 0.878, 19.781], [10.184, 10.129, 21.584], [6.698, 9.786, 18.694], [3.348, 5.236, 14.174], [6.681, 4.876, 21.578], [3.252, 6.951, 19.109], [1.803, 4.03, 16.204], [4.933, 7.357, 23.337], [3.18, 7.406, 21.384], [10.192, 7.408, 21.384], [4.717, 1.028, 19.798], [8.43, 5.991, 21.866], [3.254, 4.724, 18.344], [3.178, 4.878, 21.582], [8.431, 0.74, 21.871], [4.934, 9.799, 23.395], [8.43, 9.801, 23.396], [1.434, 9.804, 23.4], [3.652, 4.894, 16.286], [5.175, 0.469, 16.934], [3.994, 1.585, 16.227], [0.819, 3.146, 13.735], [1.069, 7.847, 16.303], [9.544, 3.75, 13.65], [9.247, 6.773, 13.408], [4.797, 6.511, 15.662], [7.21, 7.967, 19.484], [8.384, 3.536, 12.322], [4.203, 8.3, 18.11], [2.496, 3.856, 13.033], [2.158, 6.597, 17.168], [8.16, 3.158, 16.578], [0.126, 5.389, 12.452], [0.564, 2.35, 15.636], [2.664, 1.217, 15.004], [7.92, 9.759, 16.041], [10.359, 0.89, 17.874], [2.202, 9.386, 16.219], [9.142, 2.57, 15.046]]}, "run_times": ["melt and quench of 2 cells with the learned potential PET-MAD, 64 runs (164 atoms): 2,582 to 6,351 s each on 4 vCPUs (AMD EPYC, Intel Xeon).", "r²SCAN relaxation, 127 runs (164 atoms): 113 to 1,102 s each on 16 vCPUs (AMD EPYC, Intel Xeon).", "HSE06 single point, 4 runs (164 atoms): 692 to 893 s each on 16 vCPUs (AMD EPYC, Intel Xeon)."]}